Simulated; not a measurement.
{"material": "amorphous Y₀.₈Si₀.₂O₁.₆ on monolayer WS₂", "family": "amorphous insulators on monolayer channels", "design": {"channel": "WS2", "host": "Y", "guest": "Si", "share": 0.2, "nitrogen": 0}, "what": "one cell of amorphous Y₀.₈Si₀.₂O₁.₆", "formula": "Y32O64Si8", "method": "Quenched from the melt with the learned potential PET-MAD, which also gave the vibrations, and relaxed with its cell in r²SCAN (our DFT code). The gap with vibrations is from one snapshot, so its difference from the gap at rest is noisy. A gap is at Γ. It passes over one filled level for every 20 anions, and up to as many empty ones that are spread over fewer than ten atoms. The optical permittivity is from r²SCAN in VASP.", "check_against_measurements": {"summary": "This method failed its check, against 20 barriers for holes by photoemission on MoS₂ and WS₂ of one or more layers. A change of insulator was 1.31 eV off (root mean square), where 0.5 was allowed and predicting no change gives 1.28. The values were 1.0 eV off, and the worst, one each of TiO₂ and ZnO, 2.5 eV. Three changes of channel on silica were 0.95 eV off, against 0.57. Six conduction edges by internal photoemission were from 0.4 eV too low to 1.4 eV too high. These figures are from before hydrogen was tethered to the anions in the melt. The channel's gap, which the barrier for electrons subtracts, is unchecked, as are the density, the permittivity and the bonds.", "properties": {}}, "caveats": ["By our own rule, a cell is partly crystallised if its cations' strongest Bragg peak is over half a perfect crystal's. Glassy ones have 0.15 to 0.4 of it, and some lie between.", "The hybrid's gaps of these glasses can miss those of real films by about 2 eV either way. Silica's is 9.9 eV against a measured 8.9 (Afanas'ev and Stesmans, 2000)."], "quench_ps": 13.8, "partly_crystallised": false, "density_g_cm3": 4.653, "optical_permittivity_zz": 3.489, "gap_ev": {"r2scan": 4.415, "hse06": 5.426, "dielectric_dependent_pbe0": 6.501, "dielectric_dependent_pbe0_with_vibrations": 6.328}, "cations": {"Si": {"anions_around": 4.0, "median_bond_angstrom": 1.626}, "Y": {"anions_around": 6.656, "median_bond_angstrom": 2.312}}, "largest_force_left_ev_angstrom": 0.03, "structure_from_learned_potential": {"lattice_angstrom": [[11.357, 0.0, 0.0], [0.0, 11.357, 0.0], [0.0, 0.0, 11.357]], "sites_fractional": [["O", 0.9203, 0.7454, 0.6844], ["Y", 0.6312, 0.4076, 0.251], ["Y", 0.2867, 0.326, 0.7785], ["O", 0.9891, 0.0323, 0.73], ["Si", 0.4003, 0.7405, 0.4101], ["O", 0.5222, 0.5973, 0.6289], ["O", 0.6423, 0.0731, 0.5581], ["Si", 0.8501, 0.4697, 0.099], ["O", 0.5597, 0.7487, 0.0178], ["O", 0.4265, 0.3235, 0.3848], ["Y", 0.3084, 0.4639, 0.2993], ["O", 0.9464, 0.2987, 0.6221], ["O", 0.0715, 0.0959, 0.9329], ["O", 0.6522, 0.8678, 0.1887], ["Y", 0.7969, 0.9196, 0.7359], ["Y", 0.9626, 0.6927, 0.8908], ["O", 0.0922, 0.6101, 0.5003], ["O", 0.1488, 0.5565, 0.228], ["Y", 0.0867, 0.789, 0.5731], ["O", 0.9801, 0.4182, 0.1228], ["O", 0.7522, 0.3652, 0.1017], ["Y", 0.719, 0.193, 0.9997], ["O", 0.5697, 0.2341, 0.153], ["Y", 0.5898, 0.1808, 0.7295], ["O", 0.7226, 0.071, 0.8254], ["O", 0.3399, 0.8045, 0.2964], ["O", 0.1409, 0.1439, 0.3871], ["O", 0.6417, 0.8329, 0.6549], ["O", 0.9157, 0.9179, 0.5114], ["O", 0.8428, 0.5533, 0.9807], ["Y", 0.5982, 0.7077, 0.8074], ["Y", 0.2467, 0.7855, 0.8922], ["Y", 0.4886, 0.154, 0.3063], ["O", 0.0485, 0.8759, 0.8963], ["O", 0.6673, 0.0435, 0.3319], ["O", 0.7807, 0.046, 0.1126], ["O", 0.3904, 0.0566, 0.4475], ["Y", 0.4454, 0.8678, 0.1246], ["O", 0.2772, 0.4566, 0.6396], ["Y", 0.3307, 0.6363, 0.6515], ["Y", 0.6702, 0.6683, 0.5125], ["O", 0.1198, 0.356, 0.8702], ["O", 0.1757, 0.7259, 0.7281], ["O", 0.5356, 0.7872, 0.4268], ["O", 0.1643, 0.2269, 0.6514], ["Y", 0.441, 0.5932, 0.0038], ["Si", 0.908, 0.8497, 0.3868], ["O", 0.0394, 0.1453, 0.1575], ["Y", 0.5117, 0.419, 0.5507], ["Y", 0.0651, 0.293, 0.2736], ["Si", 0.0835, 0.9971, 0.8313], ["O", 0.6686, 0.3485, 0.6571], ["Y", 0.1403, 0.7363, 0.1615], ["Y", 0.9618, 0.5886, 0.3545], ["O", 0.3347, 0.1657, 0.9094], ["Y", 0.726, 0.4374, 0.8314], ["O", 0.1525, 0.9592, 0.5256], ["O", 0.2439, 0.3102, 0.1467], ["Y", 0.2895, 0.2243, 0.5052], ["Y", 0.8051, 0.359, 0.5079], ["O", 0.0384, 0.7966, 0.3494], ["O", 0.3864, 0.5988, 0.4154], ["O", 0.9601, 0.5292, 0.7517], ["O", 0.5963, 0.5429, 0.9084], ["Y", 0.149, 0.4558, 0.0256], ["Y", 0.4383, 0.3064, 0.0344], ["O", 0.4294, 0.2656, 0.647], ["O", 0.9398, 0.7768, 0.0913], ["Si", 0.8782, 0.6079, 0.6679], ["O", 0.9465, 0.4, 0.3825], ["O", 0.1888, 0.3706, 0.4163], ["Y", 0.4921, 0.9334, 0.5682], ["Si", 0.3519, 0.035, 0.8483], ["Y", 0.7456, 0.7252, 0.0752], ["Si", 0.7112, 0.1268, 0.4448], ["Y", 0.9898, 0.2446, 0.801], ["Y", 0.0899, 0.4337, 0.5732], ["O", 0.3191, 0.7325, 0.0723], ["O", 0.6503, 0.491, 0.4287], ["O", 0.3379, 0.7963, 0.5296], ["O", 0.4003, 0.6941, 0.8257], ["Y", 0.9731, 0.9757, 0.0901], ["O", 0.7423, 0.6029, 0.714], ["O", 0.4478, 0.0255, 0.7442], ["Y", 0.0224, 0.0996, 0.5394], ["O", 0.6554, 0.2536, 0.4037], ["O", 0.5765, 0.2787, 0.8986], ["O", 0.8363, 0.2927, 0.8911], ["O", 0.3703, 0.0524, 0.194], ["Si", 0.7368, 0.9729, 0.2262], ["O", 0.3684, 0.9442, 0.9567], ["O", 0.8627, 0.5563, 0.5358], ["O", 0.8669, 0.9389, 0.2797], ["O", 0.7964, 0.5578, 0.2031], ["Y", 0.2136, 0.1164, 0.0865], ["O", 0.1255, 0.6448, 0.9802], ["O", 0.8474, 0.1526, 0.4597], ["Y", 0.2304, 0.9707, 0.3542], ["O", 0.1528, 0.9348, 0.1549], ["O", 0.2233, 0.9856, 0.7935], ["O", 0.7778, 0.7919, 0.8867], ["O", 0.3357, 0.4396, 0.9388], ["O", 0.8202, 0.7381, 0.3918], ["O", 0.4693, 0.4685, 0.1601]]}, "structure_after_r2scan": {"lattice_angstrom": [[11.289, 0.144, 0.115], [0.144, 11.508, -0.176], [0.115, -0.176, 11.25]], "sites_fractional": [["O", 0.9159, 0.7458, 0.678], ["Y", 0.631, 0.4164, 0.2446], ["Y", 0.2955, 0.3239, 0.7819], ["O", 0.9919, 0.0323, 0.7266], ["Si", 0.4016, 0.7424, 0.4113], ["O", 0.5234, 0.591, 0.6272], ["O", 0.658, 0.0585, 0.5705], ["Si", 0.85, 0.4757, 0.0914], ["O", 0.5602, 0.7417, 0.021], ["O", 0.4206, 0.3263, 0.386], ["Y", 0.2999, 0.466, 0.3069], ["O", 0.9549, 0.304, 0.6174], ["O", 0.0734, 0.1003, 0.9315], ["O", 0.6498, 0.8796, 0.1816], ["Y", 0.791, 0.9174, 0.7307], ["Y", 0.9668, 0.6982, 0.8861], ["O", 0.0934, 0.6076, 0.5019], ["O", 0.1439, 0.5575, 0.2259], ["Y", 0.0866, 0.7883, 0.5698], ["O", 0.9781, 0.4167, 0.1138], ["O", 0.7472, 0.3791, 0.0848], ["Y", 0.7213, 0.1943, 0.9986], ["O", 0.5758, 0.242, 0.1608], ["Y", 0.5938, 0.1796, 0.7334], ["O", 0.7192, 0.0662, 0.8332], ["O", 0.344, 0.8088, 0.2993], ["O", 0.1445, 0.1471, 0.3886], ["O", 0.6378, 0.8252, 0.6561], ["O", 0.9108, 0.9175, 0.5118], ["O", 0.8478, 0.5578, 0.9739], ["Y", 0.5981, 0.7059, 0.8111], ["Y", 0.246, 0.7877, 0.8949], ["Y", 0.4929, 0.158, 0.3103], ["O", 0.0468, 0.8825, 0.8962], ["O", 0.6674, 0.046, 0.3379], ["O", 0.7844, 0.0533, 0.1183], ["O", 0.3949, 0.0596, 0.4498], ["Y", 0.4447, 0.8686, 0.1233], ["O", 0.2884, 0.4525, 0.6391], ["Y", 0.3337, 0.6353, 0.6489], ["Y", 0.6672, 0.6608, 0.5129], ["O", 0.1196, 0.3698, 0.8591], ["O", 0.1714, 0.7261, 0.7287], ["O", 0.5393, 0.7803, 0.4233], ["O", 0.1702, 0.2224, 0.6597], ["Y", 0.4376, 0.5904, 0.0054], ["Si", 0.9022, 0.8444, 0.3872], ["O", 0.0389, 0.1427, 0.1604], ["Y", 0.5163, 0.4085, 0.5533], ["Y", 0.0612, 0.2923, 0.2735], ["Si", 0.084, 0.9987, 0.8291], ["O", 0.6713, 0.3459, 0.6631], ["Y", 0.1351, 0.7377, 0.1633], ["Y", 0.9604, 0.5821, 0.3535], ["O", 0.3308, 0.1638, 0.9107], ["Y", 0.7298, 0.4364, 0.8327], ["O", 0.149, 0.9539, 0.5139], ["O", 0.2401, 0.3084, 0.147], ["Y", 0.2867, 0.2297, 0.5059], ["Y", 0.8075, 0.3561, 0.5063], ["O", 0.0321, 0.7857, 0.3473], ["O", 0.3799, 0.6042, 0.4145], ["O", 0.9693, 0.5374, 0.744], ["O", 0.59, 0.5393, 0.9014], ["Y", 0.1473, 0.4603, 0.0255], ["Y", 0.4334, 0.3048, 0.045], ["O", 0.4341, 0.2589, 0.6469], ["O", 0.9421, 0.781, 0.087], ["Si", 0.8788, 0.6095, 0.6644], ["O", 0.9198, 0.3966, 0.3567], ["O", 0.1758, 0.3742, 0.4204], ["Y", 0.4961, 0.9325, 0.5673], ["Si", 0.3517, 0.0335, 0.8479], ["Y", 0.7489, 0.7299, 0.0759], ["Si", 0.7119, 0.1232, 0.4562], ["Y", 0.9999, 0.2457, 0.7975], ["Y", 0.0948, 0.4438, 0.5944], ["O", 0.3175, 0.7363, 0.073], ["O", 0.6512, 0.4836, 0.4276], ["O", 0.3433, 0.7987, 0.5371], ["O", 0.3986, 0.6921, 0.8263], ["Y", 0.9751, 0.9772, 0.0887], ["O", 0.7447, 0.5989, 0.7161], ["O", 0.4519, 0.0248, 0.7448], ["Y", 0.0224, 0.0966, 0.536], ["O", 0.6426, 0.246, 0.4319], ["O", 0.5711, 0.2733, 0.9051], ["O", 0.8359, 0.2851, 0.8805], ["O", 0.3731, 0.0582, 0.1948], ["Si", 0.7372, 0.9772, 0.2262], ["O", 0.3669, 0.9456, 0.957], ["O", 0.8645, 0.5516, 0.5326], ["O", 0.8638, 0.9316, 0.2791], ["O", 0.7966, 0.566, 0.1982], ["Y", 0.2152, 0.1145, 0.0867], ["O", 0.1277, 0.6464, 0.9788], ["O", 0.8486, 0.1535, 0.4581], ["Y", 0.2388, 0.9774, 0.3501], ["O", 0.1554, 0.9343, 0.155], ["O", 0.2256, 0.9823, 0.7909], ["O", 0.7769, 0.792, 0.8864], ["O", 0.3358, 0.4354, 0.9451], ["O", 0.8157, 0.7355, 0.3941], ["O", 0.4635, 0.4703, 0.163]]}, "run_times": ["r²SCAN and HSE06 on the channel in our DFT code, 2 runs (3 to 12 atoms): 22 to 28 s each on 16 vCPUs (AMD EPYC, Intel Xeon).", "melt, quench and vibrations of the glass with PET-MAD, 6 runs (104 atoms): 2,905 to 3,006 s each on 4 vCPUs (AMD EPYC).", "r²SCAN relaxation of the glass in our DFT code, 6 runs (104 atoms): 149 to 583 s each on 16 vCPUs (AMD EPYC, Intel Xeon).", "levels of the glass in our DFT code, once with HSE06 and twice with dielectric-dependent PBE0, 6 runs (104 atoms): 224 to 432 s each on 16 vCPUs (AMD EPYC, Intel Xeon).", "melt and quench of the film with PET-MAD, 16 runs (129 atoms): 1,151 to 1,477 s each on 4 vCPUs (AMD EPYC, Intel Xeon).", "relaxation of the sheet on the film with PET-MAD and D3, 16 runs (165 atoms): 363 to 841 s each on 4 vCPUs (AMD EPYC).", "r²SCAN+rVV10 relaxation of the stack in our DFT code, 16 runs (165 atoms): 59 to 158 s each on 16 vCPUs (AMD EPYC, Intel Xeon)."]}